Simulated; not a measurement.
{"formula": "RbSrMnBr5", "space_group": "C2/c", "property": "magnetocrystalline anisotropy and orbital moments", "method": {"name": "r²SCAN with spin–orbit coupling, in the projected form, by second variation", "program": "dft", "known_error": "On insulators with first-row d³ or high-spin d⁵ ions in our tests, it missed the measured anisotropy by up to 0.35 meV per magnetic atom. On eight of those in the DFT code, second variation missed by up to 0.13 meV, which was half of that crystal's measured value, and gave the wrong sign for one with a tiny anisotropy. r²SCAN has no unique form for spins that can tilt. On 60 random magnets with small cells, in the DFT code but with older PAW data and coarser k-meshes, the spin–orbit part in its multicollinear form, which we trust less, differed from the projected form's by a median of 21%, and had the other sign for 6. In the projected form, second variation came within 10% of self-consistent runs for 56 of the 58 of those that had both."}, "notes": ["These values belong to the calculated collinear order, which may well not be the real one, and another order would have others.", "The anisotropy is for 0 K, and includes the dipolar energy. We haven't tested the orbital moments against measurements.", "An element's sites are numbered as they come in the structure.", "The remaining notes are on the crystal's structure and ground state.", "In our tests on five chlorides and bromides, the gap in r²SCAN with a U was up to 1.5 eV too narrow.", "r²SCAN+U+rVV10 can choose the wrong magnetic order, or give one to a crystal that really has none."], "caution": "Some of these results are doubtful; see the notes after them.", "structure": {"cell": {"a": 9.537, "b": 13.017, "c": 10.379, "beta": 112.29}, "sites": [["Rb", "4e", 0, 0.3561, 0.25], ["Sr", "4a", 0, 0, 0], ["Mn", "4e", 0, 0.683, 0.25], ["Br", "4e", 0, 0.102, 0.25], ["Br", "8f", 0.1288, 0.2092, 0.6271], ["Br", "8f", 0.1723, 0.4294, 0.9457]], "relaxed_in": "r²SCAN+U+rVV10 (U = 1.7 eV on Mn)", "starting_structure": "a calculated one from the Alexandria database"}, "values": {"anisotropy_constant_MJ_per_m3": 0.037, "anisotropy_energy_meV_per_magnetic_atom": 0.069, "easy_axis": "[1 0 0.29]", "hard_axis": "[0.08 0 1]", "direction_is_clear_of_the_known_error": false, "spin_magnetisation_T": 0.2, "orbital_moments_μB": {"spins along [1 0 0.29]": {"Mn": 0.014}, "spins along b": {"Mn": 0.012}}}, "ground_state": {"method": "r²SCAN+U+rVV10", "program": "dft", "energy_above_hull_meV_per_atom": 78, "magnetic_order": "ferromagnetic", "kind_of_order_is_decided_in_this_method": false}, "notes_on_the_results": {"notes": ["Spin–orbit coupling is added to the collinear state by second variation. In r²SCAN the spin moments within atomic spheres are Mn 4.38, Br2 0.03, Br3 0.03 μB. This calculation leaves out the U, so its moments and gap differ from the ground state's. Without spin–orbit coupling, and on a rough k-mesh, the gap is about 3.8 eV.", "The easiest direction comes out as [1 0 0.29]. Spins along b cost 0.069 meV per magnetic atom more, and along [0.08 0 1], the hardest, 0.119. The barrier between the first two is K = 0.0370 MJ/m³. In our tests on insulators semilocal functionals have missed by as much as this K, so which direction is easiest is in some doubt.", "In meV per magnetic atom, the energy along b less that along [1 0 0.29] is made of +0.067 from spin–orbit coupling in second variation and +0.002 from the dipolar fields between the atoms (without a sample's shape). Half the change in each element's spin–orbit energy is Rb +0.001, Sr +0.000, Mn +0.034, Br +0.031. That splits what two elements cause together equally between them, and would add up to the first part if second order were exact.", "Orbital moments are means over a site's atoms, projected on orthogonalised (Löwdin) atomic orbitals, in second variation, and positive where parallel to the atom's spin.", "The anisotropy field 2|K|/M would be 0.48 T and the hardness 1.10, but no field, magnetic hardness or energy product is given as a value where μ₀M is under 0.2 T.", "The dipolar part is summed over the spin density of the run without spin–orbit coupling. It leaves out each atom's field on itself, taking an atom to be all the points that lie nearest to it. With touching spheres as the atoms, it would be +0.003 meV per magnetic atom, in place of +0.002.", "In its projected form, r²SCAN sees the spin density only along the direction that is being tested, so a tilt of the spins away from that direction has no exchange field.", "The finest k-mesh has 144 points, with a smearing of 0.05 eV. The directions are compared by their free energies at that smearing. The PAW data and the cutoff, of 528 eV, are the defaults of the DFT code.", "The remaining notes are on the crystal's structure and ground state.", "The magnetic order is undecided, since the lowest states are too close to rank with confidence.", "The gap depends on the order: in r²SCAN+U+rVV10 and on the same k-points, another state, with opposed spins and no net moment, has a gap that is 0.28 eV wider."]}, "run_times": {"this_property": ["r²SCAN single point (16 atoms, 18 k-points, spin-polarised): 28 s on 4 vCPUs (Intel Xeon).", "NumPy and SciPy, dipolar sum over the spin density: 30 s on 4 vCPUs (Intel Xeon).", "r²SCAN single point with force-theorem magnetic anisotropy, continued from the converged state, 2 runs (16 atoms, 18 k-points, spin-polarised): 67 s and 3.1 min (144-point k-mesh for the non-self-consistent bands) on 4 vCPUs (Intel Xeon).", "Together these used 21 vCPU-minutes."]}}